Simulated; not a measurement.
{"series": "A free film of wurtzite (P6₃mc) AlN with (0001) faces, 6 layers of cations thick, in a 2×2 cell, at its crystal's own lattice", "what_changes": "what cancels the polarisation's bound charge", "about": "These values are gathered from the members' own records, and the series may have further members that aren't given here. A pair of members is compared in the methods that have both. The methods disagree on it if two put it in opposite orders, each by more than any stated margin, and it's otherwise too close to tell if one is within that margin. Signs are counted likewise. A percentage is null where the mean size is within the margin. Agreement between methods doesn't show that they're right.", "quantities": [{"quantity": "the film's energy over the compound's usual crystal, against free HCl at 0 K, in meV per cation", "methods_and_checks": ["Single points, in VASP unless another code is named, on r²SCAN+rVV10 structures that the learned potential PET-MAD searched, at 0 K with static nuclei. One-shot HSE06 is HSE06's energy and levels on r²SCAN+rVV10's orbitals, without self-consistency. It hasn't been checked against measurements. A search with twice the effort, from another seed, found a lower form, by over 0.02 J/m², in 3 of 34 films with an ending or moved ions that keep their phase. The largest gain was 0.09 J/m², or 8% of their mean surface energy. The records give the forms so found, but a film with no such start may have missed as much."], "members": [{"member": "1 × (Cl⁻ added on the polarisation's positive face and H⁺ added on its negative one)", "note": "It has left its phase, as it was cut. The bare film that its change counts from is only metastable, 0.69 J/m² over one that has left the phase, in r²SCAN+rVV10.", "r²SCAN+rVV10": 308.5, "r²SCAN": 274.2, "PBEsol": 279.6, "LDA": 292.1, "one-shot HSE06": 265.3, "HSE06": 264.7}, {"member": "2 × (Cl⁻ added on the polarisation's positive face and H⁺ added on its negative one)", "note": "Its faces have over 11 μC/cm² of uncancelled charge. The bare film that its change counts from is only metastable, 0.69 J/m² over one that has left the phase, in r²SCAN+rVV10.", "r²SCAN+rVV10": 179.0, "r²SCAN": 159.7, "PBEsol": 155.5, "LDA": 147.0, "one-shot HSE06": 155.6, "HSE06": 154.7}, {"member": "3 × (Cl⁻ added on the polarisation's positive face and H⁺ added on its negative one)", "note": "The bare film that its change counts from is only metastable, 0.69 J/m² over one that has left the phase, in r²SCAN+rVV10.", "r²SCAN+rVV10": 24.2, "r²SCAN": 12.5, "PBEsol": 9.1, "LDA": -3.8, "one-shot HSE06": 17.2, "HSE06": 16.7}, {"member": "4 × (Cl⁻ added on the polarisation's positive face and H⁺ added on its negative one)", "note": "Its faces have over 11 μC/cm² of uncancelled charge. The gap of the film is closed in r²SCAN+rVV10, so electrons may have moved between its faces or into empty states. Its k-mesh is then too coarse, so its energies and the vacuum's step are unsure, and no band edge is given. The bare film that its change counts from is only metastable, 0.69 J/m² over one that has left the phase, in r²SCAN+rVV10.", "r²SCAN+rVV10": 96.1, "r²SCAN": 97.3, "PBEsol": 64.8, "LDA": 32.2}], "agreement": {"margin": 3.0, "all methods": {"on_each_member's_sign": {"agree": 3, "disagree": 1}, "on_each_pair's_order": {"agree": 6, "disagree": 0}}, "r²SCAN against r²SCAN+rVV10": {"on_each_member's_sign": {"agree": 4, "disagree": 0}, "on_each_pair's_order": {"agree": 6, "disagree": 0}, "mean_difference": -16.0, "mean_absolute_difference_as_percent_of_the_mean_size": 10.9, "mean_absolute_difference_in_changes_between_members_as_percent_of_their_mean_size": 12.2}, "PBEsol against r²SCAN+rVV10": {"on_each_member's_sign": {"agree": 4, "disagree": 0}, "on_each_pair's_order": {"agree": 6, "disagree": 0}, "mean_difference": -24.7, "mean_absolute_difference_as_percent_of_the_mean_size": 16.3, "mean_absolute_difference_in_changes_between_members_as_percent_of_their_mean_size": 5.8}, "LDA against r²SCAN+rVV10": {"on_each_member's_sign": {"agree": 3, "disagree": 1}, "on_each_pair's_order": {"agree": 6, "disagree": 0}, "mean_difference": -35.1, "mean_absolute_difference_as_percent_of_the_mean_size": 23.1, "mean_absolute_difference_in_changes_between_members_as_percent_of_their_mean_size": 15.7}, "one-shot HSE06 against r²SCAN+rVV10": {"on_each_member's_sign": {"agree": 3, "disagree": 0}, "on_each_pair's_order": {"agree": 3, "disagree": 0}, "mean_difference": -24.5, "mean_absolute_difference_as_percent_of_the_mean_size": 14.4, "mean_absolute_difference_in_changes_between_members_as_percent_of_their_mean_size": 12.7}, "HSE06 against r²SCAN+rVV10": {"on_each_member's_sign": {"agree": 3, "disagree": 0}, "on_each_pair's_order": {"agree": 3, "disagree": 0}, "mean_difference": -25.2, "mean_absolute_difference_as_percent_of_the_mean_size": 14.8, "mean_absolute_difference_in_changes_between_members_as_percent_of_their_mean_size": 12.8}}}, {"quantity": "the film's gap, in eV", "methods_and_checks": [{"for": ["1 × (Cl⁻ added on the polarisation's positive face and H⁺ added on its negative one)", "1 × (F⁻ added on the polarisation's positive face and H⁺ added on its negative one)", "1 × (NH2⁻ added on the polarisation's positive face and H⁺ added on its negative one)", "1 × (OH⁻ added on the polarisation's positive face and H⁺ added on its negative one)", "2 × (Cl⁻ added on the polarisation's positive face and H⁺ added on its negative one)", "2 × (F⁻ added on the polarisation's positive face and H⁺ added on its negative one)", "2 × (NH2⁻ added on the polarisation's positive face and H⁺ added on its negative one)", "2 × (OH⁻ added on the polarisation's positive face and H⁺ added on its negative one)", "3 × (Cl⁻ added on the polarisation's positive face and H⁺ added on its negative one)", "3 × (F⁻ added on the polarisation's positive face and H⁺ added on its negative one)", "3 × (NH2⁻ added on the polarisation's positive face and H⁺ added on its negative one)", "3 × (OH⁻ added on the polarisation's positive face and H⁺ added on its negative one)", "4 × (Cl⁻ added on the polarisation's positive face and H⁺ added on its negative one)", "4 × (F⁻ added on the polarisation's positive face and H⁺ added on its negative one)", "4 × (NH2⁻ added on the polarisation's positive face and H⁺ added on its negative one)", "4 × (OH⁻ added on the polarisation's positive face and H⁺ added on its negative one)"], "about": "Single points, in VASP unless another code is named, on r²SCAN+rVV10 structures that the learned potential PET-MAD searched, at 0 K with static nuclei. One-shot HSE06 is HSE06's energy and levels on r²SCAN+rVV10's orbitals, without self-consistency. The crystals' ionisation energies in HSE06, one-shot or self-consistent, against 9 from photoemission on oxides and GaN: 7% off on average (our mark is 10%), and 3 are too large in size; the changes between them are 71% off (mark 50%), and 24 of 27 go the right way. This missed our marks. A search with twice the effort, from another seed, found a lower form, by over 0.02 J/m², in 3 of 34 films with an ending or moved ions that keep their phase. The largest gain was 0.09 J/m², or 8% of their mean surface energy. The records give the forms so found, but a film with no such start may have missed as much. With hydrogen on the faces, the levels depend on which of several nearly tied arrangements is lowest. In 33 of our first 94 watered films with several forms, those within 0.1 eV of each other differed by over 0.5 eV in the vacuum's step, and by up to 1.9 eV, or 30% of an ionisation energy. One-shot gaps are wider than self-consistent ones by 10% in TiO2, 32% in CeO2, and within 5% of them in our other compounds that had both."}, {"for": ["1 × (N³⁻ added on the polarisation's positive face and N³⁻ taken off on its negative one)"], "about": "Single points, in VASP unless another code is named, on r²SCAN+rVV10 structures that the learned potential PET-MAD searched, at 0 K with static nuclei. One-shot HSE06 is HSE06's energy and levels on r²SCAN+rVV10's orbitals, without self-consistency. The crystals' ionisation energies in HSE06, one-shot or self-consistent, against 9 from photoemission on oxides and GaN: 7% off on average (our mark is 10%), and 3 are too large in size; the changes between them are 71% off (mark 50%), and 24 of 27 go the right way. This missed our marks. A search with twice the effort, from another seed, found a lower form, by over 0.02 J/m², in 3 of 34 films with an ending or moved ions that keep their phase. The largest gain was 0.09 J/m², or 8% of their mean surface energy. The records give the forms so found, but a film with no such start may have missed as much. One-shot gaps are wider than self-consistent ones by 10% in TiO2, 32% in CeO2, and within 5% of them in our other compounds that had both."}], "members": [{"member": "1 × (Cl⁻ added on the polarisation's positive face and H⁺ added on its negative one)", "note": "It has left its phase, as it was cut. The bare film that its change counts from is only metastable, 0.69 J/m² over one that has left the phase, in r²SCAN+rVV10.", "r²SCAN+rVV10": 2.62, "one-shot HSE06": 3.26, "HSE06": 3.19}, {"member": "1 × (F⁻ added on the polarisation's positive face and H⁺ added on its negative one)", "note": "It has left its phase, as it was cut. The bare film that its change counts from is only metastable, 0.69 J/m² over one that has left the phase, in r²SCAN+rVV10.", "r²SCAN+rVV10": 1.92, "one-shot HSE06": 2.64, "HSE06": 2.62}, {"member": "1 × (NH2⁻ added on the polarisation's positive face and H⁺ added on its negative one)", "note": "A film that we count as having left this phase is 0.66 J/m² lower in r²SCAN+rVV10. Its faces have over 11 μC/cm² of uncancelled charge. The gap of the film is closed in r²SCAN+rVV10, so electrons may have moved between its faces or into empty states. Its k-mesh is then too coarse, so its energies and the vacuum's step are unsure, and no band edge is given. A triplet of the film lies 0.50 eV lower in r²SCAN+rVV10. The values are those without spin. Any faces with which it leaves its phase are passed over, so its faces needn't be those that it has at other thicknesses. The bare film that its change counts from is only metastable, 0.69 J/m² over one that has left the phase, in r²SCAN+rVV10."}, {"member": "1 × (N³⁻ added on the polarisation's positive face and N³⁻ taken off on its negative one)", "note": "The gap of the film is closed in r²SCAN+rVV10, so electrons may have moved between its faces or into empty states. Its k-mesh is then too coarse, so its energies and the vacuum's step are unsure, and no band edge is given. The bare film that its change counts from is only metastable, 0.69 J/m² over one that has left the phase, in r²SCAN+rVV10."}, {"member": "1 × (OH⁻ added on the polarisation's positive face and H⁺ added on its negative one)", "note": "A film that we count as having left this phase is 0.59 J/m² lower in r²SCAN+rVV10. Its faces have over 11 μC/cm² of uncancelled charge. The gap of the film is closed in r²SCAN+rVV10, so electrons may have moved between its faces or into empty states. Its k-mesh is then too coarse, so its energies and the vacuum's step are unsure, and no band edge is given. Any faces with which it leaves its phase are passed over, so its faces needn't be those that it has at other thicknesses. The bare film that its change counts from is only metastable, 0.69 J/m² over one that has left the phase, in r²SCAN+rVV10."}, {"member": "2 × (Cl⁻ added on the polarisation's positive face and H⁺ added on its negative one)", "note": "Its faces have over 11 μC/cm² of uncancelled charge. The bare film that its change counts from is only metastable, 0.69 J/m² over one that has left the phase, in r²SCAN+rVV10.", "r²SCAN+rVV10": 0.74, "one-shot HSE06": 1.47, "HSE06": 1.41}, {"member": "2 × (F⁻ added on the polarisation's positive face and H⁺ added on its negative one)", "note": "Its faces have over 11 μC/cm² of uncancelled charge. The bare film that its change counts from is only metastable, 0.69 J/m² over one that has left the phase, in r²SCAN+rVV10.", "r²SCAN+rVV10": 1.08, "one-shot HSE06": 1.86, "HSE06": 1.79}, {"member": "2 × (NH2⁻ added on the polarisation's positive face and H⁺ added on its negative one)", "note": "Its faces have over 11 μC/cm² of uncancelled charge. The gap of the film is only 0.06 eV in r²SCAN+rVV10, so electrons may have moved between its faces or into empty states. Its k-mesh is then too coarse, so its energies and the vacuum's step are unsure, and no band edge is given. The bare film that its change counts from is only metastable, 0.69 J/m² over one that has left the phase, in r²SCAN+rVV10."}, {"member": "2 × (OH⁻ added on the polarisation's positive face and H⁺ added on its negative one)", "note": "Its faces have over 11 μC/cm² of uncancelled charge. The gap of the film is closed in r²SCAN+rVV10, so electrons may have moved between its faces or into empty states. Its k-mesh is then too coarse, so its energies and the vacuum's step are unsure, and no band edge is given. The bare film that its change counts from is only metastable, 0.69 J/m² over one that has left the phase, in r²SCAN+rVV10."}, {"member": "3 × (Cl⁻ added on the polarisation's positive face and H⁺ added on its negative one)", "note": "The bare film that its change counts from is only metastable, 0.69 J/m² over one that has left the phase, in r²SCAN+rVV10.", "r²SCAN+rVV10": 2.76, "one-shot HSE06": 3.38, "HSE06": 3.25}, {"member": "3 × (F⁻ added on the polarisation's positive face and H⁺ added on its negative one)", "note": "The bare film that its change counts from is only metastable, 0.69 J/m² over one that has left the phase, in r²SCAN+rVV10.", "r²SCAN+rVV10": 3.12, "one-shot HSE06": 3.73, "HSE06": 3.65}, {"member": "3 × (NH2⁻ added on the polarisation's positive face and H⁺ added on its negative one)", "note": "The bare film that its change counts from is only metastable, 0.69 J/m² over one that has left the phase, in r²SCAN+rVV10.", "r²SCAN+rVV10": 2.56, "one-shot HSE06": 3.2, "HSE06": 3.11}, {"member": "3 × (OH⁻ added on the polarisation's positive face and H⁺ added on its negative one)", "note": "The bare film that its change counts from is only metastable, 0.69 J/m² over one that has left the phase, in r²SCAN+rVV10.", "r²SCAN+rVV10": 2.98, "one-shot HSE06": 3.59, "HSE06": 3.52}, {"member": "4 × (Cl⁻ added on the polarisation's positive face and H⁺ added on its negative one)", "note": "Its faces have over 11 μC/cm² of uncancelled charge. The gap of the film is closed in r²SCAN+rVV10, so electrons may have moved between its faces or into empty states. Its k-mesh is then too coarse, so its energies and the vacuum's step are unsure, and no band edge is given. The bare film that its change counts from is only metastable, 0.69 J/m² over one that has left the phase, in r²SCAN+rVV10."}, {"member": "4 × (F⁻ added on the polarisation's positive face and H⁺ added on its negative one)", "note": "Its faces have over 11 μC/cm² of uncancelled charge. The gap of the film is closed in r²SCAN+rVV10, so electrons may have moved between its faces or into empty states. Its k-mesh is then too coarse, so its energies and the vacuum's step are unsure, and no band edge is given. The bare film that its change counts from is only metastable, 0.69 J/m² over one that has left the phase, in r²SCAN+rVV10."}, {"member": "4 × (NH2⁻ added on the polarisation's positive face and H⁺ added on its negative one)", "note": "Its faces have over 11 μC/cm² of uncancelled charge. The gap of the film is closed in r²SCAN+rVV10, so electrons may have moved between its faces or into empty states. Its k-mesh is then too coarse, so its energies and the vacuum's step are unsure, and no band edge is given. The bare film that its change counts from is only metastable, 0.69 J/m² over one that has left the phase, in r²SCAN+rVV10."}, {"member": "4 × (OH⁻ added on the polarisation's positive face and H⁺ added on its negative one)", "note": "Its faces have over 11 μC/cm² of uncancelled charge. The gap of the film is closed in r²SCAN+rVV10, so electrons may have moved between its faces or into empty states. Its k-mesh is then too coarse, so its energies and the vacuum's step are unsure, and no band edge is given. The bare film that its change counts from is only metastable, 0.69 J/m² over one that has left the phase, in r²SCAN+rVV10."}], "agreement": {"margin": 0.05, "all methods": {"on_each_member's_sign": {"agree": 8, "disagree": 0}, "on_each_pair's_order": {"agree": 28, "disagree": 0}}, "one-shot HSE06 against r²SCAN+rVV10": {"on_each_member's_sign": {"agree": 8, "disagree": 0}, "on_each_pair's_order": {"agree": 28, "disagree": 0}, "mean_difference": 0.669, "mean_absolute_difference_as_percent_of_the_mean_size": 30.1, "mean_absolute_difference_in_changes_between_members_as_percent_of_their_mean_size": 7.3}, "HSE06 against r²SCAN+rVV10": {"on_each_member's_sign": {"agree": 8, "disagree": 0}, "on_each_pair's_order": {"agree": 28, "disagree": 0}, "mean_difference": 0.595, "mean_absolute_difference_as_percent_of_the_mean_size": 26.8, "mean_absolute_difference_in_changes_between_members_as_percent_of_their_mean_size": 9.7}}}, {"quantity": "the crystal's ionisation energy through the film's faces, as their mean, in eV", "methods_and_checks": [{"for": ["1 × (Cl⁻ added on the polarisation's positive face and H⁺ added on its negative one)", "1 × (F⁻ added on the polarisation's positive face and H⁺ added on its negative one)", "1 × (NH2⁻ added on the polarisation's positive face and H⁺ added on its negative one)", "1 × (OH⁻ added on the polarisation's positive face and H⁺ added on its negative one)", "2 × (Cl⁻ added on the polarisation's positive face and H⁺ added on its negative one)", "2 × (F⁻ added on the polarisation's positive face and H⁺ added on its negative one)", "2 × (NH2⁻ added on the polarisation's positive face and H⁺ added on its negative one)", "2 × (OH⁻ added on the polarisation's positive face and H⁺ added on its negative one)", "3 × (Cl⁻ added on the polarisation's positive face and H⁺ added on its negative one)", "3 × (F⁻ added on the polarisation's positive face and H⁺ added on its negative one)", "3 × (NH2⁻ added on the polarisation's positive face and H⁺ added on its negative one)", "3 × (OH⁻ added on the polarisation's positive face and H⁺ added on its negative one)", "4 × (Cl⁻ added on the polarisation's positive face and H⁺ added on its negative one)", "4 × (F⁻ added on the polarisation's positive face and H⁺ added on its negative one)", "4 × (NH2⁻ added on the polarisation's positive face and H⁺ added on its negative one)", "4 × (OH⁻ added on the polarisation's positive face and H⁺ added on its negative one)"], "about": "Single points, in VASP unless another code is named, on r²SCAN+rVV10 structures that the learned potential PET-MAD searched, at 0 K with static nuclei. One-shot HSE06 is HSE06's energy and levels on r²SCAN+rVV10's orbitals, without self-consistency. The crystals' ionisation energies in HSE06, one-shot or self-consistent, against 9 from photoemission on oxides and GaN: 7% off on average (our mark is 10%), and 3 are too large in size; the changes between them are 71% off (mark 50%), and 24 of 27 go the right way. This missed our marks. A search with twice the effort, from another seed, found a lower form, by over 0.02 J/m², in 3 of 34 films with an ending or moved ions that keep their phase. The largest gain was 0.09 J/m², or 8% of their mean surface energy. The records give the forms so found, but a film with no such start may have missed as much. With hydrogen on the faces, the levels depend on which of several nearly tied arrangements is lowest. In 33 of our first 94 watered films with several forms, those within 0.1 eV of each other differed by over 0.5 eV in the vacuum's step, and by up to 1.9 eV, or 30% of an ionisation energy. One-shot gaps are wider than self-consistent ones by 10% in TiO2, 32% in CeO2, and within 5% of them in our other compounds that had both."}, {"for": ["1 × (N³⁻ added on the polarisation's positive face and N³⁻ taken off on its negative one)"], "about": "Single points, in VASP unless another code is named, on r²SCAN+rVV10 structures that the learned potential PET-MAD searched, at 0 K with static nuclei. One-shot HSE06 is HSE06's energy and levels on r²SCAN+rVV10's orbitals, without self-consistency. The crystals' ionisation energies in HSE06, one-shot or self-consistent, against 9 from photoemission on oxides and GaN: 7% off on average (our mark is 10%), and 3 are too large in size; the changes between them are 71% off (mark 50%), and 24 of 27 go the right way. This missed our marks. A search with twice the effort, from another seed, found a lower form, by over 0.02 J/m², in 3 of 34 films with an ending or moved ions that keep their phase. The largest gain was 0.09 J/m², or 8% of their mean surface energy. The records give the forms so found, but a film with no such start may have missed as much. One-shot gaps are wider than self-consistent ones by 10% in TiO2, 32% in CeO2, and within 5% of them in our other compounds that had both."}], "members": [{"member": "1 × (Cl⁻ added on the polarisation's positive face and H⁺ added on its negative one)", "note": "It has left its phase, as it was cut. The bare film that its change counts from is only metastable, 0.69 J/m² over one that has left the phase, in r²SCAN+rVV10."}, {"member": "1 × (F⁻ added on the polarisation's positive face and H⁺ added on its negative one)", "note": "It has left its phase, as it was cut. The bare film that its change counts from is only metastable, 0.69 J/m² over one that has left the phase, in r²SCAN+rVV10."}, {"member": "1 × (NH2⁻ added on the polarisation's positive face and H⁺ added on its negative one)", "note": "A film that we count as having left this phase is 0.66 J/m² lower in r²SCAN+rVV10. Its faces have over 11 μC/cm² of uncancelled charge. The gap of the film is closed in r²SCAN+rVV10, so electrons may have moved between its faces or into empty states. Its k-mesh is then too coarse, so its energies and the vacuum's step are unsure, and no band edge is given. A triplet of the film lies 0.50 eV lower in r²SCAN+rVV10. The values are those without spin. Any faces with which it leaves its phase are passed over, so its faces needn't be those that it has at other thicknesses. The bare film that its change counts from is only metastable, 0.69 J/m² over one that has left the phase, in r²SCAN+rVV10."}, {"member": "1 × (N³⁻ added on the polarisation's positive face and N³⁻ taken off on its negative one)", "note": "The gap of the film is closed in r²SCAN+rVV10, so electrons may have moved between its faces or into empty states. Its k-mesh is then too coarse, so its energies and the vacuum's step are unsure, and no band edge is given. The bare film that its change counts from is only metastable, 0.69 J/m² over one that has left the phase, in r²SCAN+rVV10."}, {"member": "1 × (OH⁻ added on the polarisation's positive face and H⁺ added on its negative one)", "note": "A film that we count as having left this phase is 0.59 J/m² lower in r²SCAN+rVV10. Its faces have over 11 μC/cm² of uncancelled charge. The gap of the film is closed in r²SCAN+rVV10, so electrons may have moved between its faces or into empty states. Its k-mesh is then too coarse, so its energies and the vacuum's step are unsure, and no band edge is given. Any faces with which it leaves its phase are passed over, so its faces needn't be those that it has at other thicknesses. The bare film that its change counts from is only metastable, 0.69 J/m² over one that has left the phase, in r²SCAN+rVV10."}, {"member": "2 × (Cl⁻ added on the polarisation's positive face and H⁺ added on its negative one)", "note": "Its faces have over 11 μC/cm² of uncancelled charge. The bare film that its change counts from is only metastable, 0.69 J/m² over one that has left the phase, in r²SCAN+rVV10."}, {"member": "2 × (F⁻ added on the polarisation's positive face and H⁺ added on its negative one)", "note": "Its faces have over 11 μC/cm² of uncancelled charge. The bare film that its change counts from is only metastable, 0.69 J/m² over one that has left the phase, in r²SCAN+rVV10."}, {"member": "2 × (NH2⁻ added on the polarisation's positive face and H⁺ added on its negative one)", "note": "Its faces have over 11 μC/cm² of uncancelled charge. The gap of the film is only 0.06 eV in r²SCAN+rVV10, so electrons may have moved between its faces or into empty states. Its k-mesh is then too coarse, so its energies and the vacuum's step are unsure, and no band edge is given. The bare film that its change counts from is only metastable, 0.69 J/m² over one that has left the phase, in r²SCAN+rVV10."}, {"member": "2 × (OH⁻ added on the polarisation's positive face and H⁺ added on its negative one)", "note": "Its faces have over 11 μC/cm² of uncancelled charge. The gap of the film is closed in r²SCAN+rVV10, so electrons may have moved between its faces or into empty states. Its k-mesh is then too coarse, so its energies and the vacuum's step are unsure, and no band edge is given. The bare film that its change counts from is only metastable, 0.69 J/m² over one that has left the phase, in r²SCAN+rVV10."}, {"member": "3 × (Cl⁻ added on the polarisation's positive face and H⁺ added on its negative one)", "note": "The bare film that its change counts from is only metastable, 0.69 J/m² over one that has left the phase, in r²SCAN+rVV10.", "r²SCAN+rVV10": 6.49, "one-shot HSE06": 7.05, "HSE06": 7.01}, {"member": "3 × (F⁻ added on the polarisation's positive face and H⁺ added on its negative one)", "note": "The bare film that its change counts from is only metastable, 0.69 J/m² over one that has left the phase, in r²SCAN+rVV10.", "r²SCAN+rVV10": 6.95, "one-shot HSE06": 7.51, "HSE06": 7.49}, {"member": "3 × (NH2⁻ added on the polarisation's positive face and H⁺ added on its negative one)", "note": "The bare film that its change counts from is only metastable, 0.69 J/m² over one that has left the phase, in r²SCAN+rVV10.", "r²SCAN+rVV10": 5.04, "one-shot HSE06": 5.6, "HSE06": 5.53}, {"member": "3 × (OH⁻ added on the polarisation's positive face and H⁺ added on its negative one)", "note": "The bare film that its change counts from is only metastable, 0.69 J/m² over one that has left the phase, in r²SCAN+rVV10.", "r²SCAN+rVV10": 5.06, "one-shot HSE06": 5.62, "HSE06": 5.53}, {"member": "4 × (Cl⁻ added on the polarisation's positive face and H⁺ added on its negative one)", "note": "Its faces have over 11 μC/cm² of uncancelled charge. The gap of the film is closed in r²SCAN+rVV10, so electrons may have moved between its faces or into empty states. Its k-mesh is then too coarse, so its energies and the vacuum's step are unsure, and no band edge is given. The bare film that its change counts from is only metastable, 0.69 J/m² over one that has left the phase, in r²SCAN+rVV10."}, {"member": "4 × (F⁻ added on the polarisation's positive face and H⁺ added on its negative one)", "note": "Its faces have over 11 μC/cm² of uncancelled charge. The gap of the film is closed in r²SCAN+rVV10, so electrons may have moved between its faces or into empty states. Its k-mesh is then too coarse, so its energies and the vacuum's step are unsure, and no band edge is given. The bare film that its change counts from is only metastable, 0.69 J/m² over one that has left the phase, in r²SCAN+rVV10."}, {"member": "4 × (NH2⁻ added on the polarisation's positive face and H⁺ added on its negative one)", "note": "Its faces have over 11 μC/cm² of uncancelled charge. The gap of the film is closed in r²SCAN+rVV10, so electrons may have moved between its faces or into empty states. Its k-mesh is then too coarse, so its energies and the vacuum's step are unsure, and no band edge is given. The bare film that its change counts from is only metastable, 0.69 J/m² over one that has left the phase, in r²SCAN+rVV10."}, {"member": "4 × (OH⁻ added on the polarisation's positive face and H⁺ added on its negative one)", "note": "Its faces have over 11 μC/cm² of uncancelled charge. The gap of the film is closed in r²SCAN+rVV10, so electrons may have moved between its faces or into empty states. Its k-mesh is then too coarse, so its energies and the vacuum's step are unsure, and no band edge is given. The bare film that its change counts from is only metastable, 0.69 J/m² over one that has left the phase, in r²SCAN+rVV10."}], "agreement": {"margin": 0.05, "all methods": {"on_each_member's_sign": {"agree": 4, "disagree": 0}, "on_each_pair's_order": {"agree": 5, "disagree": 0, "too_close_to_tell": 1}}, "one-shot HSE06 against r²SCAN+rVV10": {"on_each_member's_sign": {"agree": 4, "disagree": 0}, "on_each_pair's_order": {"agree": 5, "disagree": 0, "too_close_to_tell": 1}, "mean_difference": 0.56, "mean_absolute_difference_as_percent_of_the_mean_size": 9.5, "mean_absolute_difference_in_changes_between_members_as_percent_of_their_mean_size": 0.0}, "HSE06 against r²SCAN+rVV10": {"on_each_member's_sign": {"agree": 4, "disagree": 0}, "on_each_pair's_order": {"agree": 5, "disagree": 0, "too_close_to_tell": 1}, "mean_difference": 0.505, "mean_absolute_difference_as_percent_of_the_mean_size": 8.6, "mean_absolute_difference_in_changes_between_members_as_percent_of_their_mean_size": 3.4}}}, {"quantity": "the energy of the change from the bare film, against free HCl at 0 K, in eV for each pair of charges", "methods_and_checks": ["Single points, in VASP unless another code is named, on r²SCAN+rVV10 structures that the learned potential PET-MAD searched, at 0 K with static nuclei. One-shot HSE06 is HSE06's energy and levels on r²SCAN+rVV10's orbitals, without self-consistency. It hasn't been checked against measurements. A search with twice the effort, from another seed, found a lower form, by over 0.02 J/m², in 3 of 34 films with an ending or moved ions that keep their phase. The largest gain was 0.09 J/m², or 8% of their mean surface energy. The records give the forms so found, but a film with no such start may have missed as much."], "members": [{"member": "1 × (Cl⁻ added on the polarisation's positive face and H⁺ added on its negative one)", "note": "It has left its phase, as it was cut. The bare film that its change counts from is only metastable, 0.69 J/m² over one that has left the phase, in r²SCAN+rVV10.", "r²SCAN+rVV10": -9.247, "r²SCAN": -9.356, "PBEsol": -8.314, "LDA": -8.426}, {"member": "2 × (Cl⁻ added on the polarisation's positive face and H⁺ added on its negative one)", "note": "Its faces have over 11 μC/cm² of uncancelled charge. The bare film that its change counts from is only metastable, 0.69 J/m² over one that has left the phase, in r²SCAN+rVV10.", "r²SCAN+rVV10": -6.178, "r²SCAN": -6.052, "PBEsol": -5.646, "LDA": -5.955}, {"member": "3 × (Cl⁻ added on the polarisation's positive face and H⁺ added on its negative one)", "note": "The bare film that its change counts from is only metastable, 0.69 J/m² over one that has left the phase, in r²SCAN+rVV10.", "r²SCAN+rVV10": -5.356, "r²SCAN": -5.212, "PBEsol": -4.936, "LDA": -5.176}, {"member": "4 × (Cl⁻ added on the polarisation's positive face and H⁺ added on its negative one)", "note": "Its faces have over 11 μC/cm² of uncancelled charge. The gap of the film is closed in r²SCAN+rVV10, so electrons may have moved between its faces or into empty states. Its k-mesh is then too coarse, so its energies and the vacuum's step are unsure, and no band edge is given. The bare film that its change counts from is only metastable, 0.69 J/m² over one that has left the phase, in r²SCAN+rVV10.", "r²SCAN+rVV10": -3.586, "r²SCAN": -3.401, "PBEsol": -3.367, "LDA": -3.666}], "agreement": {"margin": 0.03, "all methods": {"on_each_member's_sign": {"agree": 4, "disagree": 0}, "on_each_pair's_order": {"agree": 6, "disagree": 0}}, "r²SCAN against r²SCAN+rVV10": {"on_each_member's_sign": {"agree": 4, "disagree": 0}, "on_each_pair's_order": {"agree": 6, "disagree": 0}, "mean_difference": 0.0865, "mean_absolute_difference_as_percent_of_the_mean_size": 2.3, "mean_absolute_difference_in_changes_between_members_as_percent_of_their_mean_size": 5.1}, "PBEsol against r²SCAN+rVV10": {"on_each_member's_sign": {"agree": 4, "disagree": 0}, "on_each_pair's_order": {"agree": 6, "disagree": 0}, "mean_difference": 0.526, "mean_absolute_difference_as_percent_of_the_mean_size": 8.6, "mean_absolute_difference_in_changes_between_members_as_percent_of_their_mean_size": 12.7}, "LDA against r²SCAN+rVV10": {"on_each_member's_sign": {"agree": 4, "disagree": 0}, "on_each_pair's_order": {"agree": 6, "disagree": 0}, "mean_difference": 0.286, "mean_absolute_difference_as_percent_of_the_mean_size": 5.4, "mean_absolute_difference_in_changes_between_members_as_percent_of_their_mean_size": 15.4}}}, {"quantity": "the mean surface stress, in N/m", "methods_and_checks": ["Single points, in VASP unless another code is named, on r²SCAN+rVV10 structures that the learned potential PET-MAD searched, at 0 K with static nuclei. One-shot HSE06 is HSE06's energy and levels on r²SCAN+rVV10's orbitals, without self-consistency. It hasn't been checked against measurements. A search with twice the effort, from another seed, found a lower form, by over 0.02 J/m², in 3 of 34 films with an ending or moved ions that keep their phase. The largest gain was 0.09 J/m², or 8% of their mean surface energy. The records give the forms so found, but a film with no such start may have missed as much."], "members": [{"member": "1 × (Cl⁻ added on the polarisation's positive face and H⁺ added on its negative one)", "note": "It has left its phase, as it was cut. The bare film that its change counts from is only metastable, 0.69 J/m² over one that has left the phase, in r²SCAN+rVV10."}, {"member": "1 × (F⁻ added on the polarisation's positive face and H⁺ added on its negative one)", "note": "It has left its phase, as it was cut. The bare film that its change counts from is only metastable, 0.69 J/m² over one that has left the phase, in r²SCAN+rVV10."}, {"member": "1 × (NH2⁻ added on the polarisation's positive face and H⁺ added on its negative one)", "note": "A film that we count as having left this phase is 0.66 J/m² lower in r²SCAN+rVV10. Its faces have over 11 μC/cm² of uncancelled charge. The gap of the film is closed in r²SCAN+rVV10, so electrons may have moved between its faces or into empty states. Its k-mesh is then too coarse, so its energies and the vacuum's step are unsure, and no band edge is given. A triplet of the film lies 0.50 eV lower in r²SCAN+rVV10. The values are those without spin. Any faces with which it leaves its phase are passed over, so its faces needn't be those that it has at other thicknesses. The bare film that its change counts from is only metastable, 0.69 J/m² over one that has left the phase, in r²SCAN+rVV10."}, {"member": "1 × (N³⁻ added on the polarisation's positive face and N³⁻ taken off on its negative one)", "note": "The gap of the film is closed in r²SCAN+rVV10, so electrons may have moved between its faces or into empty states. Its k-mesh is then too coarse, so its energies and the vacuum's step are unsure, and no band edge is given. The bare film that its change counts from is only metastable, 0.69 J/m² over one that has left the phase, in r²SCAN+rVV10.", "r²SCAN+rVV10": -0.75}, {"member": "1 × (OH⁻ added on the polarisation's positive face and H⁺ added on its negative one)", "note": "A film that we count as having left this phase is 0.59 J/m² lower in r²SCAN+rVV10. Its faces have over 11 μC/cm² of uncancelled charge. The gap of the film is closed in r²SCAN+rVV10, so electrons may have moved between its faces or into empty states. Its k-mesh is then too coarse, so its energies and the vacuum's step are unsure, and no band edge is given. Any faces with which it leaves its phase are passed over, so its faces needn't be those that it has at other thicknesses. The bare film that its change counts from is only metastable, 0.69 J/m² over one that has left the phase, in r²SCAN+rVV10."}, {"member": "2 × (Cl⁻ added on the polarisation's positive face and H⁺ added on its negative one)", "note": "Its faces have over 11 μC/cm² of uncancelled charge. The bare film that its change counts from is only metastable, 0.69 J/m² over one that has left the phase, in r²SCAN+rVV10."}, {"member": "2 × (F⁻ added on the polarisation's positive face and H⁺ added on its negative one)", "note": "Its faces have over 11 μC/cm² of uncancelled charge. The bare film that its change counts from is only metastable, 0.69 J/m² over one that has left the phase, in r²SCAN+rVV10."}, {"member": "2 × (NH2⁻ added on the polarisation's positive face and H⁺ added on its negative one)", "note": "Its faces have over 11 μC/cm² of uncancelled charge. The gap of the film is only 0.06 eV in r²SCAN+rVV10, so electrons may have moved between its faces or into empty states. Its k-mesh is then too coarse, so its energies and the vacuum's step are unsure, and no band edge is given. The bare film that its change counts from is only metastable, 0.69 J/m² over one that has left the phase, in r²SCAN+rVV10."}, {"member": "2 × (OH⁻ added on the polarisation's positive face and H⁺ added on its negative one)", "note": "Its faces have over 11 μC/cm² of uncancelled charge. The gap of the film is closed in r²SCAN+rVV10, so electrons may have moved between its faces or into empty states. Its k-mesh is then too coarse, so its energies and the vacuum's step are unsure, and no band edge is given. The bare film that its change counts from is only metastable, 0.69 J/m² over one that has left the phase, in r²SCAN+rVV10."}, {"member": "3 × (Cl⁻ added on the polarisation's positive face and H⁺ added on its negative one)", "note": "The bare film that its change counts from is only metastable, 0.69 J/m² over one that has left the phase, in r²SCAN+rVV10.", "r²SCAN+rVV10": 1.03}, {"member": "3 × (F⁻ added on the polarisation's positive face and H⁺ added on its negative one)", "note": "The bare film that its change counts from is only metastable, 0.69 J/m² over one that has left the phase, in r²SCAN+rVV10.", "r²SCAN+rVV10": 1.15}, {"member": "3 × (NH2⁻ added on the polarisation's positive face and H⁺ added on its negative one)", "note": "The bare film that its change counts from is only metastable, 0.69 J/m² over one that has left the phase, in r²SCAN+rVV10.", "r²SCAN+rVV10": 1.11}, {"member": "3 × (OH⁻ added on the polarisation's positive face and H⁺ added on its negative one)", "note": "The bare film that its change counts from is only metastable, 0.69 J/m² over one that has left the phase, in r²SCAN+rVV10.", "r²SCAN+rVV10": 2.84}, {"member": "4 × (Cl⁻ added on the polarisation's positive face and H⁺ added on its negative one)", "note": "Its faces have over 11 μC/cm² of uncancelled charge. The gap of the film is closed in r²SCAN+rVV10, so electrons may have moved between its faces or into empty states. Its k-mesh is then too coarse, so its energies and the vacuum's step are unsure, and no band edge is given. The bare film that its change counts from is only metastable, 0.69 J/m² over one that has left the phase, in r²SCAN+rVV10."}, {"member": "4 × (F⁻ added on the polarisation's positive face and H⁺ added on its negative one)", "note": "Its faces have over 11 μC/cm² of uncancelled charge. The gap of the film is closed in r²SCAN+rVV10, so electrons may have moved between its faces or into empty states. Its k-mesh is then too coarse, so its energies and the vacuum's step are unsure, and no band edge is given. The bare film that its change counts from is only metastable, 0.69 J/m² over one that has left the phase, in r²SCAN+rVV10."}, {"member": "4 × (NH2⁻ added on the polarisation's positive face and H⁺ added on its negative one)", "note": "Its faces have over 11 μC/cm² of uncancelled charge. The gap of the film is closed in r²SCAN+rVV10, so electrons may have moved between its faces or into empty states. Its k-mesh is then too coarse, so its energies and the vacuum's step are unsure, and no band edge is given. The bare film that its change counts from is only metastable, 0.69 J/m² over one that has left the phase, in r²SCAN+rVV10."}, {"member": "4 × (OH⁻ added on the polarisation's positive face and H⁺ added on its negative one)", "note": "Its faces have over 11 μC/cm² of uncancelled charge. The gap of the film is closed in r²SCAN+rVV10, so electrons may have moved between its faces or into empty states. Its k-mesh is then too coarse, so its energies and the vacuum's step are unsure, and no band edge is given. The bare film that its change counts from is only metastable, 0.69 J/m² over one that has left the phase, in r²SCAN+rVV10."}]}, {"quantity": "the vacuum's level beside the polarisation's negative face, over that beside its positive one, in eV", "methods_and_checks": [{"for": ["1 × (Cl⁻ added on the polarisation's positive face and H⁺ added on its negative one)", "1 × (F⁻ added on the polarisation's positive face and H⁺ added on its negative one)", "1 × (NH2⁻ added on the polarisation's positive face and H⁺ added on its negative one)", "1 × (OH⁻ added on the polarisation's positive face and H⁺ added on its negative one)", "2 × (Cl⁻ added on the polarisation's positive face and H⁺ added on its negative one)", "2 × (F⁻ added on the polarisation's positive face and H⁺ added on its negative one)", "2 × (NH2⁻ added on the polarisation's positive face and H⁺ added on its negative one)", "2 × (OH⁻ added on the polarisation's positive face and H⁺ added on its negative one)", "3 × (Cl⁻ added on the polarisation's positive face and H⁺ added on its negative one)", "3 × (F⁻ added on the polarisation's positive face and H⁺ added on its negative one)", "3 × (NH2⁻ added on the polarisation's positive face and H⁺ added on its negative one)", "3 × (OH⁻ added on the polarisation's positive face and H⁺ added on its negative one)", "4 × (Cl⁻ added on the polarisation's positive face and H⁺ added on its negative one)", "4 × (F⁻ added on the polarisation's positive face and H⁺ added on its negative one)", "4 × (NH2⁻ added on the polarisation's positive face and H⁺ added on its negative one)", "4 × (OH⁻ added on the polarisation's positive face and H⁺ added on its negative one)"], "about": "Single points, in VASP unless another code is named, on r²SCAN+rVV10 structures that the learned potential PET-MAD searched, at 0 K with static nuclei. One-shot HSE06 is HSE06's energy and levels on r²SCAN+rVV10's orbitals, without self-consistency. It hasn't been checked against measurements. A search with twice the effort, from another seed, found a lower form, by over 0.02 J/m², in 3 of 34 films with an ending or moved ions that keep their phase. The largest gain was 0.09 J/m², or 8% of their mean surface energy. The records give the forms so found, but a film with no such start may have missed as much. With hydrogen on the faces, the levels depend on which of several nearly tied arrangements is lowest. In 33 of our first 94 watered films with several forms, those within 0.1 eV of each other differed by over 0.5 eV in the vacuum's step, and by up to 1.9 eV, or 30% of an ionisation energy."}, {"for": ["1 × (N³⁻ added on the polarisation's positive face and N³⁻ taken off on its negative one)"], "about": "Single points, in VASP unless another code is named, on r²SCAN+rVV10 structures that the learned potential PET-MAD searched, at 0 K with static nuclei. One-shot HSE06 is HSE06's energy and levels on r²SCAN+rVV10's orbitals, without self-consistency. It hasn't been checked against measurements. A search with twice the effort, from another seed, found a lower form, by over 0.02 J/m², in 3 of 34 films with an ending or moved ions that keep their phase. The largest gain was 0.09 J/m², or 8% of their mean surface energy. The records give the forms so found, but a film with no such start may have missed as much."}], "members": [{"member": "1 × (Cl⁻ added on the polarisation's positive face and H⁺ added on its negative one)", "note": "It has left its phase, as it was cut. The bare film that its change counts from is only metastable, 0.69 J/m² over one that has left the phase, in r²SCAN+rVV10.", "r²SCAN+rVV10": -3.99, "r²SCAN": -4.02, "PBEsol": -3.8, "LDA": -3.8}, {"member": "1 × (F⁻ added on the polarisation's positive face and H⁺ added on its negative one)", "note": "It has left its phase, as it was cut. The bare film that its change counts from is only metastable, 0.69 J/m² over one that has left the phase, in r²SCAN+rVV10.", "r²SCAN+rVV10": 0.15, "r²SCAN": 0.16, "PBEsol": -0.04, "LDA": -0.01}, {"member": "1 × (NH2⁻ added on the polarisation's positive face and H⁺ added on its negative one)", "note": "A film that we count as having left this phase is 0.66 J/m² lower in r²SCAN+rVV10. Its faces have over 11 μC/cm² of uncancelled charge. The gap of the film is closed in r²SCAN+rVV10, so electrons may have moved between its faces or into empty states. Its k-mesh is then too coarse, so its energies and the vacuum's step are unsure, and no band edge is given. A triplet of the film lies 0.50 eV lower in r²SCAN+rVV10. The values are those without spin. Any faces with which it leaves its phase are passed over, so its faces needn't be those that it has at other thicknesses. The bare film that its change counts from is only metastable, 0.69 J/m² over one that has left the phase, in r²SCAN+rVV10.", "r²SCAN+rVV10": 2.95, "r²SCAN": 3.03, "PBEsol": 2.85, "LDA": 2.88}, {"member": "1 × (N³⁻ added on the polarisation's positive face and N³⁻ taken off on its negative one)", "note": "The gap of the film is closed in r²SCAN+rVV10, so electrons may have moved between its faces or into empty states. Its k-mesh is then too coarse, so its energies and the vacuum's step are unsure, and no band edge is given. The bare film that its change counts from is only metastable, 0.69 J/m² over one that has left the phase, in r²SCAN+rVV10.", "r²SCAN+rVV10": 0.11, "r²SCAN": 0.12, "PBEsol": 0.08, "LDA": 0.11}, {"member": "1 × (OH⁻ added on the polarisation's positive face and H⁺ added on its negative one)", "note": "A film that we count as having left this phase is 0.59 J/m² lower in r²SCAN+rVV10. Its faces have over 11 μC/cm² of uncancelled charge. The gap of the film is closed in r²SCAN+rVV10, so electrons may have moved between its faces or into empty states. Its k-mesh is then too coarse, so its energies and the vacuum's step are unsure, and no band edge is given. Any faces with which it leaves its phase are passed over, so its faces needn't be those that it has at other thicknesses. The bare film that its change counts from is only metastable, 0.69 J/m² over one that has left the phase, in r²SCAN+rVV10.", "r²SCAN+rVV10": 3.46, "r²SCAN": 3.53, "PBEsol": 3.24, "LDA": 3.32}, {"member": "2 × (Cl⁻ added on the polarisation's positive face and H⁺ added on its negative one)", "note": "Its faces have over 11 μC/cm² of uncancelled charge. The bare film that its change counts from is only metastable, 0.69 J/m² over one that has left the phase, in r²SCAN+rVV10.", "r²SCAN+rVV10": 1.12, "r²SCAN": 1.11, "PBEsol": 0.81, "LDA": 0.88}, {"member": "2 × (F⁻ added on the polarisation's positive face and H⁺ added on its negative one)", "note": "Its faces have over 11 μC/cm² of uncancelled charge. The bare film that its change counts from is only metastable, 0.69 J/m² over one that has left the phase, in r²SCAN+rVV10.", "r²SCAN+rVV10": -0.48, "r²SCAN": -0.48, "PBEsol": -0.75, "LDA": -0.71}, {"member": "2 × (NH2⁻ added on the polarisation's positive face and H⁺ added on its negative one)", "note": "Its faces have over 11 μC/cm² of uncancelled charge. The gap of the film is only 0.06 eV in r²SCAN+rVV10, so electrons may have moved between its faces or into empty states. Its k-mesh is then too coarse, so its energies and the vacuum's step are unsure, and no band edge is given. The bare film that its change counts from is only metastable, 0.69 J/m² over one that has left the phase, in r²SCAN+rVV10.", "r²SCAN+rVV10": 3.63, "r²SCAN": 3.75, "PBEsol": 3.26, "LDA": 3.18}, {"member": "2 × (OH⁻ added on the polarisation's positive face and H⁺ added on its negative one)", "note": "Its faces have over 11 μC/cm² of uncancelled charge. The gap of the film is closed in r²SCAN+rVV10, so electrons may have moved between its faces or into empty states. Its k-mesh is then too coarse, so its energies and the vacuum's step are unsure, and no band edge is given. The bare film that its change counts from is only metastable, 0.69 J/m² over one that has left the phase, in r²SCAN+rVV10.", "r²SCAN+rVV10": 3.04, "r²SCAN": 3.11, "PBEsol": 2.74, "LDA": 2.67}, {"member": "3 × (Cl⁻ added on the polarisation's positive face and H⁺ added on its negative one)", "note": "The bare film that its change counts from is only metastable, 0.69 J/m² over one that has left the phase, in r²SCAN+rVV10.", "r²SCAN+rVV10": -4.43, "r²SCAN": -4.46, "PBEsol": -4.27, "LDA": -4.28}, {"member": "3 × (F⁻ added on the polarisation's positive face and H⁺ added on its negative one)", "note": "The bare film that its change counts from is only metastable, 0.69 J/m² over one that has left the phase, in r²SCAN+rVV10.", "r²SCAN+rVV10": -5.37, "r²SCAN": -5.39, "PBEsol": -5.26, "LDA": -5.31}, {"member": "3 × (NH2⁻ added on the polarisation's positive face and H⁺ added on its negative one)", "note": "The bare film that its change counts from is only metastable, 0.69 J/m² over one that has left the phase, in r²SCAN+rVV10.", "r²SCAN+rVV10": -1.54, "r²SCAN": -1.56, "PBEsol": -1.48, "LDA": -1.46}, {"member": "3 × (OH⁻ added on the polarisation's positive face and H⁺ added on its negative one)", "note": "The bare film that its change counts from is only metastable, 0.69 J/m² over one that has left the phase, in r²SCAN+rVV10.", "r²SCAN+rVV10": -1.6, "r²SCAN": -1.61, "PBEsol": -1.56, "LDA": -1.55}, {"member": "4 × (Cl⁻ added on the polarisation's positive face and H⁺ added on its negative one)", "note": "Its faces have over 11 μC/cm² of uncancelled charge. The gap of the film is closed in r²SCAN+rVV10, so electrons may have moved between its faces or into empty states. Its k-mesh is then too coarse, so its energies and the vacuum's step are unsure, and no band edge is given. The bare film that its change counts from is only metastable, 0.69 J/m² over one that has left the phase, in r²SCAN+rVV10.", "r²SCAN+rVV10": -4.9, "r²SCAN": -5.03, "PBEsol": -4.7, "LDA": -4.74}, {"member": "4 × (F⁻ added on the polarisation's positive face and H⁺ added on its negative one)", "note": "Its faces have over 11 μC/cm² of uncancelled charge. The gap of the film is closed in r²SCAN+rVV10, so electrons may have moved between its faces or into empty states. Its k-mesh is then too coarse, so its energies and the vacuum's step are unsure, and no band edge is given. The bare film that its change counts from is only metastable, 0.69 J/m² over one that has left the phase, in r²SCAN+rVV10.", "r²SCAN+rVV10": -5.15, "r²SCAN": -5.27, "PBEsol": -5.05, "LDA": -5.19}, {"member": "4 × (NH2⁻ added on the polarisation's positive face and H⁺ added on its negative one)", "note": "Its faces have over 11 μC/cm² of uncancelled charge. The gap of the film is closed in r²SCAN+rVV10, so electrons may have moved between its faces or into empty states. Its k-mesh is then too coarse, so its energies and the vacuum's step are unsure, and no band edge is given. The bare film that its change counts from is only metastable, 0.69 J/m² over one that has left the phase, in r²SCAN+rVV10.", "r²SCAN+rVV10": -2.48, "r²SCAN": -2.37, "PBEsol": -2.42, "LDA": -2.51}, {"member": "4 × (OH⁻ added on the polarisation's positive face and H⁺ added on its negative one)", "note": "Its faces have over 11 μC/cm² of uncancelled charge. The gap of the film is closed in r²SCAN+rVV10, so electrons may have moved between its faces or into empty states. Its k-mesh is then too coarse, so its energies and the vacuum's step are unsure, and no band edge is given. The bare film that its change counts from is only metastable, 0.69 J/m² over one that has left the phase, in r²SCAN+rVV10.", "r²SCAN+rVV10": -2.15, "r²SCAN": -2.18, "PBEsol": -2.09, "LDA": -2.08}], "agreement": {"margin": 0.05, "all methods": {"on_each_member's_sign": {"agree": 16, "disagree": 0, "too_close_to_tell": 1}, "on_each_pair's_order": {"agree": 132, "disagree": 2, "too_close_to_tell": 2}}, "r²SCAN against r²SCAN+rVV10": {"on_each_member's_sign": {"agree": 17, "disagree": 0}, "on_each_pair's_order": {"agree": 134, "disagree": 0, "too_close_to_tell": 2}, "mean_difference": 0.00412, "mean_absolute_difference_as_percent_of_the_mean_size": 1.9, "mean_absolute_difference_in_changes_between_members_as_percent_of_their_mean_size": 2.1}, "PBEsol against r²SCAN+rVV10": {"on_each_member's_sign": {"agree": 16, "disagree": 0, "too_close_to_tell": 1}, "on_each_pair's_order": {"agree": 133, "disagree": 1, "too_close_to_tell": 2}, "mean_difference": -0.0476, "mean_absolute_difference_as_percent_of_the_mean_size": 6.0, "mean_absolute_difference_in_changes_between_members_as_percent_of_their_mean_size": 6.0}, "LDA against r²SCAN+rVV10": {"on_each_member's_sign": {"agree": 16, "disagree": 0, "too_close_to_tell": 1}, "on_each_pair's_order": {"agree": 133, "disagree": 2, "too_close_to_tell": 1}, "mean_difference": -0.0571, "mean_absolute_difference_as_percent_of_the_mean_size": 5.3, "mean_absolute_difference_in_changes_between_members_as_percent_of_their_mean_size": 5.8}}}, {"quantity": "the polar shift in the film's middle, as a percentage of the crystal's", "methods_and_checks": [{"for": ["1 × (Cl⁻ added on the polarisation's positive face and H⁺ added on its negative one)", "1 × (F⁻ added on the polarisation's positive face and H⁺ added on its negative one)", "1 × (NH2⁻ added on the polarisation's positive face and H⁺ added on its negative one)", "1 × (OH⁻ added on the polarisation's positive face and H⁺ added on its negative one)", "2 × (Cl⁻ added on the polarisation's positive face and H⁺ added on its negative one)", "2 × (F⁻ added on the polarisation's positive face and H⁺ added on its negative one)", "2 × (NH2⁻ added on the polarisation's positive face and H⁺ added on its negative one)", "2 × (OH⁻ added on the polarisation's positive face and H⁺ added on its negative one)", "3 × (Cl⁻ added on the polarisation's positive face and H⁺ added on its negative one)", "3 × (F⁻ added on the polarisation's positive face and H⁺ added on its negative one)", "3 × (NH2⁻ added on the polarisation's positive face and H⁺ added on its negative one)", "3 × (OH⁻ added on the polarisation's positive face and H⁺ added on its negative one)", "4 × (Cl⁻ added on the polarisation's positive face and H⁺ added on its negative one)", "4 × (F⁻ added on the polarisation's positive face and H⁺ added on its negative one)", "4 × (NH2⁻ added on the polarisation's positive face and H⁺ added on its negative one)", "4 × (OH⁻ added on the polarisation's positive face and H⁺ added on its negative one)"], "about": "Single points, in VASP unless another code is named, on r²SCAN+rVV10 structures that the learned potential PET-MAD searched, at 0 K with static nuclei. One-shot HSE06 is HSE06's energy and levels on r²SCAN+rVV10's orbitals, without self-consistency. It hasn't been checked against measurements. A search with twice the effort, from another seed, found a lower form, by over 0.02 J/m², in 3 of 34 films with an ending or moved ions that keep their phase. The largest gain was 0.09 J/m², or 8% of their mean surface energy. The records give the forms so found, but a film with no such start may have missed as much. With hydrogen on the faces, the levels depend on which of several nearly tied arrangements is lowest. In 33 of our first 94 watered films with several forms, those within 0.1 eV of each other differed by over 0.5 eV in the vacuum's step, and by up to 1.9 eV, or 30% of an ionisation energy."}, {"for": ["1 × (N³⁻ added on the polarisation's positive face and N³⁻ taken off on its negative one)"], "about": "Single points, in VASP unless another code is named, on r²SCAN+rVV10 structures that the learned potential PET-MAD searched, at 0 K with static nuclei. One-shot HSE06 is HSE06's energy and levels on r²SCAN+rVV10's orbitals, without self-consistency. It hasn't been checked against measurements. A search with twice the effort, from another seed, found a lower form, by over 0.02 J/m², in 3 of 34 films with an ending or moved ions that keep their phase. The largest gain was 0.09 J/m², or 8% of their mean surface energy. The records give the forms so found, but a film with no such start may have missed as much."}], "members": [{"member": "1 × (Cl⁻ added on the polarisation's positive face and H⁺ added on its negative one)", "note": "It has left its phase, as it was cut. The bare film that its change counts from is only metastable, 0.69 J/m² over one that has left the phase, in r²SCAN+rVV10."}, {"member": "1 × (F⁻ added on the polarisation's positive face and H⁺ added on its negative one)", "note": "It has left its phase, as it was cut. The bare film that its change counts from is only metastable, 0.69 J/m² over one that has left the phase, in r²SCAN+rVV10."}, {"member": "1 × (NH2⁻ added on the polarisation's positive face and H⁺ added on its negative one)", "note": "A film that we count as having left this phase is 0.66 J/m² lower in r²SCAN+rVV10. Its faces have over 11 μC/cm² of uncancelled charge. The gap of the film is closed in r²SCAN+rVV10, so electrons may have moved between its faces or into empty states. Its k-mesh is then too coarse, so its energies and the vacuum's step are unsure, and no band edge is given. A triplet of the film lies 0.50 eV lower in r²SCAN+rVV10. The values are those without spin. Any faces with which it leaves its phase are passed over, so its faces needn't be those that it has at other thicknesses. The bare film that its change counts from is only metastable, 0.69 J/m² over one that has left the phase, in r²SCAN+rVV10.", "r²SCAN+rVV10": 79.0}, {"member": "1 × (N³⁻ added on the polarisation's positive face and N³⁻ taken off on its negative one)", "note": "The gap of the film is closed in r²SCAN+rVV10, so electrons may have moved between its faces or into empty states. Its k-mesh is then too coarse, so its energies and the vacuum's step are unsure, and no band edge is given. The bare film that its change counts from is only metastable, 0.69 J/m² over one that has left the phase, in r²SCAN+rVV10.", "r²SCAN+rVV10": 99.0}, {"member": "1 × (OH⁻ added on the polarisation's positive face and H⁺ added on its negative one)", "note": "A film that we count as having left this phase is 0.59 J/m² lower in r²SCAN+rVV10. Its faces have over 11 μC/cm² of uncancelled charge. The gap of the film is closed in r²SCAN+rVV10, so electrons may have moved between its faces or into empty states. Its k-mesh is then too coarse, so its energies and the vacuum's step are unsure, and no band edge is given. Any faces with which it leaves its phase are passed over, so its faces needn't be those that it has at other thicknesses. The bare film that its change counts from is only metastable, 0.69 J/m² over one that has left the phase, in r²SCAN+rVV10.", "r²SCAN+rVV10": 48.0}, {"member": "2 × (Cl⁻ added on the polarisation's positive face and H⁺ added on its negative one)", "note": "Its faces have over 11 μC/cm² of uncancelled charge. The bare film that its change counts from is only metastable, 0.69 J/m² over one that has left the phase, in r²SCAN+rVV10.", "r²SCAN+rVV10": 77.0}, {"member": "2 × (F⁻ added on the polarisation's positive face and H⁺ added on its negative one)", "note": "Its faces have over 11 μC/cm² of uncancelled charge. The bare film that its change counts from is only metastable, 0.69 J/m² over one that has left the phase, in r²SCAN+rVV10.", "r²SCAN+rVV10": 78.0}, {"member": "2 × (NH2⁻ added on the polarisation's positive face and H⁺ added on its negative one)", "note": "Its faces have over 11 μC/cm² of uncancelled charge. The gap of the film is only 0.06 eV in r²SCAN+rVV10, so electrons may have moved between its faces or into empty states. Its k-mesh is then too coarse, so its energies and the vacuum's step are unsure, and no band edge is given. The bare film that its change counts from is only metastable, 0.69 J/m² over one that has left the phase, in r²SCAN+rVV10.", "r²SCAN+rVV10": 78.0}, {"member": "2 × (OH⁻ added on the polarisation's positive face and H⁺ added on its negative one)", "note": "Its faces have over 11 μC/cm² of uncancelled charge. The gap of the film is closed in r²SCAN+rVV10, so electrons may have moved between its faces or into empty states. Its k-mesh is then too coarse, so its energies and the vacuum's step are unsure, and no band edge is given. The bare film that its change counts from is only metastable, 0.69 J/m² over one that has left the phase, in r²SCAN+rVV10.", "r²SCAN+rVV10": 82.0}, {"member": "3 × (Cl⁻ added on the polarisation's positive face and H⁺ added on its negative one)", "note": "The bare film that its change counts from is only metastable, 0.69 J/m² over one that has left the phase, in r²SCAN+rVV10.", "r²SCAN+rVV10": 105.0}, {"member": "3 × (F⁻ added on the polarisation's positive face and H⁺ added on its negative one)", "note": "The bare film that its change counts from is only metastable, 0.69 J/m² over one that has left the phase, in r²SCAN+rVV10.", "r²SCAN+rVV10": 105.0}, {"member": "3 × (NH2⁻ added on the polarisation's positive face and H⁺ added on its negative one)", "note": "The bare film that its change counts from is only metastable, 0.69 J/m² over one that has left the phase, in r²SCAN+rVV10.", "r²SCAN+rVV10": 105.0}, {"member": "3 × (OH⁻ added on the polarisation's positive face and H⁺ added on its negative one)", "note": "The bare film that its change counts from is only metastable, 0.69 J/m² over one that has left the phase, in r²SCAN+rVV10.", "r²SCAN+rVV10": 105.0}, {"member": "4 × (Cl⁻ added on the polarisation's positive face and H⁺ added on its negative one)", "note": "Its faces have over 11 μC/cm² of uncancelled charge. The gap of the film is closed in r²SCAN+rVV10, so electrons may have moved between its faces or into empty states. Its k-mesh is then too coarse, so its energies and the vacuum's step are unsure, and no band edge is given. The bare film that its change counts from is only metastable, 0.69 J/m² over one that has left the phase, in r²SCAN+rVV10.", "r²SCAN+rVV10": 116.0}, {"member": "4 × (F⁻ added on the polarisation's positive face and H⁺ added on its negative one)", "note": "Its faces have over 11 μC/cm² of uncancelled charge. The gap of the film is closed in r²SCAN+rVV10, so electrons may have moved between its faces or into empty states. Its k-mesh is then too coarse, so its energies and the vacuum's step are unsure, and no band edge is given. The bare film that its change counts from is only metastable, 0.69 J/m² over one that has left the phase, in r²SCAN+rVV10.", "r²SCAN+rVV10": 116.0}, {"member": "4 × (NH2⁻ added on the polarisation's positive face and H⁺ added on its negative one)", "note": "Its faces have over 11 μC/cm² of uncancelled charge. The gap of the film is closed in r²SCAN+rVV10, so electrons may have moved between its faces or into empty states. Its k-mesh is then too coarse, so its energies and the vacuum's step are unsure, and no band edge is given. The bare film that its change counts from is only metastable, 0.69 J/m² over one that has left the phase, in r²SCAN+rVV10.", "r²SCAN+rVV10": 113.0}, {"member": "4 × (OH⁻ added on the polarisation's positive face and H⁺ added on its negative one)", "note": "Its faces have over 11 μC/cm² of uncancelled charge. The gap of the film is closed in r²SCAN+rVV10, so electrons may have moved between its faces or into empty states. Its k-mesh is then too coarse, so its energies and the vacuum's step are unsure, and no band edge is given. The bare film that its change counts from is only metastable, 0.69 J/m² over one that has left the phase, in r²SCAN+rVV10.", "r²SCAN+rVV10": 114.0}]}, {"quantity": "the film's energy over the compound's usual crystal, against free HF at 0 K, in meV per cation", "methods_and_checks": ["Single points, in VASP unless another code is named, on r²SCAN+rVV10 structures that the learned potential PET-MAD searched, at 0 K with static nuclei. One-shot HSE06 is HSE06's energy and levels on r²SCAN+rVV10's orbitals, without self-consistency. It hasn't been checked against measurements. A search with twice the effort, from another seed, found a lower form, by over 0.02 J/m², in 3 of 34 films with an ending or moved ions that keep their phase. The largest gain was 0.09 J/m², or 8% of their mean surface energy. The records give the forms so found, but a film with no such start may have missed as much."], "members": [{"member": "1 × (F⁻ added on the polarisation's positive face and H⁺ added on its negative one)", "note": "It has left its phase, as it was cut. The bare film that its change counts from is only metastable, 0.69 J/m² over one that has left the phase, in r²SCAN+rVV10.", "r²SCAN+rVV10": 304.1, "r²SCAN": 268.9, "PBEsol": 275.5, "LDA": 284.6, "one-shot HSE06": 261.5, "HSE06": 260.8}, {"member": "2 × (F⁻ added on the polarisation's positive face and H⁺ added on its negative one)", "note": "Its faces have over 11 μC/cm² of uncancelled charge. The bare film that its change counts from is only metastable, 0.69 J/m² over one that has left the phase, in r²SCAN+rVV10.", "r²SCAN+rVV10": 163.5, "r²SCAN": 136.6, "PBEsol": 143.2, "LDA": 135.8, "one-shot HSE06": 135.8, "HSE06": 134.8}, {"member": "3 × (F⁻ added on the polarisation's positive face and H⁺ added on its negative one)", "note": "The bare film that its change counts from is only metastable, 0.69 J/m² over one that has left the phase, in r²SCAN+rVV10.", "r²SCAN+rVV10": 5.7, "r²SCAN": -18.0, "PBEsol": -4.7, "LDA": -15.0, "one-shot HSE06": -6.5, "HSE06": -7.2}, {"member": "4 × (F⁻ added on the polarisation's positive face and H⁺ added on its negative one)", "note": "Its faces have over 11 μC/cm² of uncancelled charge. The gap of the film is closed in r²SCAN+rVV10, so electrons may have moved between its faces or into empty states. Its k-mesh is then too coarse, so its energies and the vacuum's step are unsure, and no band edge is given. The bare film that its change counts from is only metastable, 0.69 J/m² over one that has left the phase, in r²SCAN+rVV10.", "r²SCAN+rVV10": 29.2, "r²SCAN": 13.2, "PBEsol": 13.7, "LDA": -10.2}], "agreement": {"margin": 3.0, "all methods": {"on_each_member's_sign": {"agree": 2, "disagree": 2}, "on_each_pair's_order": {"agree": 6, "disagree": 0}}, "r²SCAN against r²SCAN+rVV10": {"on_each_member's_sign": {"agree": 3, "disagree": 1}, "on_each_pair's_order": {"agree": 6, "disagree": 0}, "mean_difference": -25.5, "mean_absolute_difference_as_percent_of_the_mean_size": 20.3, "mean_absolute_difference_in_changes_between_members_as_percent_of_their_mean_size": 5.9}, "PBEsol against r²SCAN+rVV10": {"on_each_member's_sign": {"agree": 3, "disagree": 1}, "on_each_pair's_order": {"agree": 6, "disagree": 0}, "mean_difference": -18.7, "mean_absolute_difference_as_percent_of_the_mean_size": 14.9, "mean_absolute_difference_in_changes_between_members_as_percent_of_their_mean_size": 5.8}, "LDA against r²SCAN+rVV10": {"on_each_member's_sign": {"agree": 2, "disagree": 2}, "on_each_pair's_order": {"agree": 6, "disagree": 0}, "mean_difference": -26.8, "mean_absolute_difference_as_percent_of_the_mean_size": 21.4, "mean_absolute_difference_in_changes_between_members_as_percent_of_their_mean_size": 6.5}, "one-shot HSE06 against r²SCAN+rVV10": {"on_each_member's_sign": {"agree": 2, "disagree": 1}, "on_each_pair's_order": {"agree": 3, "disagree": 0}, "mean_difference": -27.5, "mean_absolute_difference_as_percent_of_the_mean_size": 17.4, "mean_absolute_difference_in_changes_between_members_as_percent_of_their_mean_size": 10.2}, "HSE06 against r²SCAN+rVV10": {"on_each_member's_sign": {"agree": 2, "disagree": 1}, "on_each_pair's_order": {"agree": 3, "disagree": 0}, "mean_difference": -28.3, "mean_absolute_difference_as_percent_of_the_mean_size": 17.9, "mean_absolute_difference_in_changes_between_members_as_percent_of_their_mean_size": 10.2}}}, {"quantity": "the energy of the change from the bare film, against free HF at 0 K, in eV for each pair of charges", "methods_and_checks": ["Single points, in VASP unless another code is named, on r²SCAN+rVV10 structures that the learned potential PET-MAD searched, at 0 K with static nuclei. One-shot HSE06 is HSE06's energy and levels on r²SCAN+rVV10's orbitals, without self-consistency. It hasn't been checked against measurements. A search with twice the effort, from another seed, found a lower form, by over 0.02 J/m², in 3 of 34 films with an ending or moved ions that keep their phase. The largest gain was 0.09 J/m², or 8% of their mean surface energy. The records give the forms so found, but a film with no such start may have missed as much."], "members": [{"member": "1 × (F⁻ added on the polarisation's positive face and H⁺ added on its negative one)", "note": "It has left its phase, as it was cut. The bare film that its change counts from is only metastable, 0.69 J/m² over one that has left the phase, in r²SCAN+rVV10.", "r²SCAN+rVV10": -9.352, "r²SCAN": -9.484, "PBEsol": -8.413, "LDA": -8.607}, {"member": "2 × (F⁻ added on the polarisation's positive face and H⁺ added on its negative one)", "note": "Its faces have over 11 μC/cm² of uncancelled charge. The bare film that its change counts from is only metastable, 0.69 J/m² over one that has left the phase, in r²SCAN+rVV10.", "r²SCAN+rVV10": -6.363, "r²SCAN": -6.329, "PBEsol": -5.794, "LDA": -6.088}, {"member": "3 × (F⁻ added on the polarisation's positive face and H⁺ added on its negative one)", "note": "The bare film that its change counts from is only metastable, 0.69 J/m² over one that has left the phase, in r²SCAN+rVV10.", "r²SCAN+rVV10": -5.505, "r²SCAN": -5.457, "PBEsol": -5.046, "LDA": -5.265}, {"member": "4 × (F⁻ added on the polarisation's positive face and H⁺ added on its negative one)", "note": "Its faces have over 11 μC/cm² of uncancelled charge. The gap of the film is closed in r²SCAN+rVV10, so electrons may have moved between its faces or into empty states. Its k-mesh is then too coarse, so its energies and the vacuum's step are unsure, and no band edge is given. The bare film that its change counts from is only metastable, 0.69 J/m² over one that has left the phase, in r²SCAN+rVV10.", "r²SCAN+rVV10": -3.988, "r²SCAN": -3.905, "PBEsol": -3.674, "LDA": -3.921}], "agreement": {"margin": 0.03, "all methods": {"on_each_member's_sign": {"agree": 4, "disagree": 0}, "on_each_pair's_order": {"agree": 6, "disagree": 0}}, "r²SCAN against r²SCAN+rVV10": {"on_each_member's_sign": {"agree": 4, "disagree": 0}, "on_each_pair's_order": {"agree": 6, "disagree": 0}, "mean_difference": 0.00825, "mean_absolute_difference_as_percent_of_the_mean_size": 1.2, "mean_absolute_difference_in_changes_between_members_as_percent_of_their_mean_size": 3.9}, "PBEsol against r²SCAN+rVV10": {"on_each_member's_sign": {"agree": 4, "disagree": 0}, "on_each_pair's_order": {"agree": 6, "disagree": 0}, "mean_difference": 0.57, "mean_absolute_difference_as_percent_of_the_mean_size": 9.0, "mean_absolute_difference_in_changes_between_members_as_percent_of_their_mean_size": 11.7}, "LDA against r²SCAN+rVV10": {"on_each_member's_sign": {"agree": 4, "disagree": 0}, "on_each_pair's_order": {"agree": 6, "disagree": 0}, "mean_difference": 0.332, "mean_absolute_difference_as_percent_of_the_mean_size": 5.3, "mean_absolute_difference_in_changes_between_members_as_percent_of_their_mean_size": 12.2}}}, {"quantity": "the film's energy over the compound's usual crystal, against free NH3 at 0 K, in meV per cation", "methods_and_checks": ["Single points, in VASP unless another code is named, on r²SCAN+rVV10 structures that the learned potential PET-MAD searched, at 0 K with static nuclei. One-shot HSE06 is HSE06's energy and levels on r²SCAN+rVV10's orbitals, without self-consistency. It hasn't been checked against measurements. A search with twice the effort, from another seed, found a lower form, by over 0.02 J/m², in 3 of 34 films with an ending or moved ions that keep their phase. The largest gain was 0.09 J/m², or 8% of their mean surface energy. The records give the forms so found, but a film with no such start may have missed as much."], "members": [{"member": "1 × (NH2⁻ added on the polarisation's positive face and H⁺ added on its negative one)", "note": "A film that we count as having left this phase is 0.66 J/m² lower in r²SCAN+rVV10. Its faces have over 11 μC/cm² of uncancelled charge. The gap of the film is closed in r²SCAN+rVV10, so electrons may have moved between its faces or into empty states. Its k-mesh is then too coarse, so its energies and the vacuum's step are unsure, and no band edge is given. A triplet of the film lies 0.50 eV lower in r²SCAN+rVV10. The values are those without spin. Any faces with which it leaves its phase are passed over, so its faces needn't be those that it has at other thicknesses. The bare film that its change counts from is only metastable, 0.69 J/m² over one that has left the phase, in r²SCAN+rVV10.", "r²SCAN+rVV10": 467.5, "r²SCAN": 442.3, "PBEsol": 416.2, "LDA": 418.2}, {"member": "2 × (NH2⁻ added on the polarisation's positive face and H⁺ added on its negative one)", "note": "Its faces have over 11 μC/cm² of uncancelled charge. The gap of the film is only 0.06 eV in r²SCAN+rVV10, so electrons may have moved between its faces or into empty states. Its k-mesh is then too coarse, so its energies and the vacuum's step are unsure, and no band edge is given. The bare film that its change counts from is only metastable, 0.69 J/m² over one that has left the phase, in r²SCAN+rVV10.", "r²SCAN+rVV10": 249.5, "r²SCAN": 228.6, "PBEsol": 219.4, "LDA": 208.1}, {"member": "3 × (NH2⁻ added on the polarisation's positive face and H⁺ added on its negative one)", "note": "The bare film that its change counts from is only metastable, 0.69 J/m² over one that has left the phase, in r²SCAN+rVV10.", "r²SCAN+rVV10": 115.0, "r²SCAN": 100.1, "PBEsol": 95.1, "LDA": 76.7, "one-shot HSE06": 107.1, "HSE06": 106.4}, {"member": "4 × (NH2⁻ added on the polarisation's positive face and H⁺ added on its negative one)", "note": "Its faces have over 11 μC/cm² of uncancelled charge. The gap of the film is closed in r²SCAN+rVV10, so electrons may have moved between its faces or into empty states. Its k-mesh is then too coarse, so its energies and the vacuum's step are unsure, and no band edge is given. The bare film that its change counts from is only metastable, 0.69 J/m² over one that has left the phase, in r²SCAN+rVV10.", "r²SCAN+rVV10": 170.6, "r²SCAN": 165.0, "PBEsol": 147.4, "LDA": 108.2}], "agreement": {"margin": 3.0, "all methods": {"on_each_member's_sign": {"agree": 4, "disagree": 0}, "on_each_pair's_order": {"agree": 6, "disagree": 0}}, "r²SCAN against r²SCAN+rVV10": {"on_each_member's_sign": {"agree": 4, "disagree": 0}, "on_each_pair's_order": {"agree": 6, "disagree": 0}, "mean_difference": -16.6, "mean_absolute_difference_as_percent_of_the_mean_size": 6.6, "mean_absolute_difference_in_changes_between_members_as_percent_of_their_mean_size": 5.7}, "PBEsol against r²SCAN+rVV10": {"on_each_member's_sign": {"agree": 4, "disagree": 0}, "on_each_pair's_order": {"agree": 6, "disagree": 0}, "mean_difference": -31.1, "mean_absolute_difference_as_percent_of_the_mean_size": 12.4, "mean_absolute_difference_in_changes_between_members_as_percent_of_their_mean_size": 8.9}, "LDA against r²SCAN+rVV10": {"on_each_member's_sign": {"agree": 4, "disagree": 0}, "on_each_pair's_order": {"agree": 6, "disagree": 0}, "mean_difference": -47.9, "mean_absolute_difference_as_percent_of_the_mean_size": 19.1, "mean_absolute_difference_in_changes_between_members_as_percent_of_their_mean_size": 7.1}}}, {"quantity": "the energy of the change from the bare film, against free NH3 at 0 K, in eV for each pair of charges", "methods_and_checks": ["Single points, in VASP unless another code is named, on r²SCAN+rVV10 structures that the learned potential PET-MAD searched, at 0 K with static nuclei. One-shot HSE06 is HSE06's energy and levels on r²SCAN+rVV10's orbitals, without self-consistency. It hasn't been checked against measurements. A search with twice the effort, from another seed, found a lower form, by over 0.02 J/m², in 3 of 34 films with an ending or moved ions that keep their phase. The largest gain was 0.09 J/m², or 8% of their mean surface energy. The records give the forms so found, but a film with no such start may have missed as much."], "members": [{"member": "1 × (NH2⁻ added on the polarisation's positive face and H⁺ added on its negative one)", "note": "A film that we count as having left this phase is 0.66 J/m² lower in r²SCAN+rVV10. Its faces have over 11 μC/cm² of uncancelled charge. The gap of the film is closed in r²SCAN+rVV10, so electrons may have moved between its faces or into empty states. Its k-mesh is then too coarse, so its energies and the vacuum's step are unsure, and no band edge is given. A triplet of the film lies 0.50 eV lower in r²SCAN+rVV10. The values are those without spin. Any faces with which it leaves its phase are passed over, so its faces needn't be those that it has at other thicknesses. The bare film that its change counts from is only metastable, 0.69 J/m² over one that has left the phase, in r²SCAN+rVV10.", "r²SCAN+rVV10": -5.43, "r²SCAN": -5.321, "PBEsol": -5.036, "LDA": -5.4}, {"member": "2 × (NH2⁻ added on the polarisation's positive face and H⁺ added on its negative one)", "note": "Its faces have over 11 μC/cm² of uncancelled charge. The gap of the film is only 0.06 eV in r²SCAN+rVV10, so electrons may have moved between its faces or into empty states. Its k-mesh is then too coarse, so its energies and the vacuum's step are unsure, and no band edge is given. The bare film that its change counts from is only metastable, 0.69 J/m² over one that has left the phase, in r²SCAN+rVV10.", "r²SCAN+rVV10": -5.332, "r²SCAN": -5.225, "PBEsol": -4.88, "LDA": -5.221}, {"member": "3 × (NH2⁻ added on the polarisation's positive face and H⁺ added on its negative one)", "note": "The bare film that its change counts from is only metastable, 0.69 J/m² over one that has left the phase, in r²SCAN+rVV10.", "r²SCAN+rVV10": -4.63, "r²SCAN": -4.512, "PBEsol": -4.248, "LDA": -4.532}, {"member": "4 × (NH2⁻ added on the polarisation's positive face and H⁺ added on its negative one)", "note": "Its faces have over 11 μC/cm² of uncancelled charge. The gap of the film is closed in r²SCAN+rVV10, so electrons may have moved between its faces or into empty states. Its k-mesh is then too coarse, so its energies and the vacuum's step are unsure, and no band edge is given. The bare film that its change counts from is only metastable, 0.69 J/m² over one that has left the phase, in r²SCAN+rVV10.", "r²SCAN+rVV10": -3.139, "r²SCAN": -2.994, "PBEsol": -2.872, "LDA": -3.21}], "agreement": {"margin": 0.03, "all methods": {"on_each_member's_sign": {"agree": 4, "disagree": 0}, "on_each_pair's_order": {"agree": 6, "disagree": 0}}, "r²SCAN against r²SCAN+rVV10": {"on_each_member's_sign": {"agree": 4, "disagree": 0}, "on_each_pair's_order": {"agree": 6, "disagree": 0}, "mean_difference": 0.12, "mean_absolute_difference_as_percent_of_the_mean_size": 2.6, "mean_absolute_difference_in_changes_between_members_as_percent_of_their_mean_size": 1.6}, "PBEsol against r²SCAN+rVV10": {"on_each_member's_sign": {"agree": 4, "disagree": 0}, "on_each_pair's_order": {"agree": 6, "disagree": 0}, "mean_difference": 0.374, "mean_absolute_difference_as_percent_of_the_mean_size": 8.1, "mean_absolute_difference_in_changes_between_members_as_percent_of_their_mean_size": 7.5}, "LDA against r²SCAN+rVV10": {"on_each_member's_sign": {"agree": 4, "disagree": 0}, "on_each_pair's_order": {"agree": 6, "disagree": 0}, "mean_difference": 0.042, "mean_absolute_difference_as_percent_of_the_mean_size": 1.7, "mean_absolute_difference_in_changes_between_members_as_percent_of_their_mean_size": 8.1}}}, {"quantity": "the film's energy over the compound's usual crystal, against free H2O at 0 K, in meV per cation", "methods_and_checks": ["Single points, in VASP unless another code is named, on r²SCAN+rVV10 structures that the learned potential PET-MAD searched, at 0 K with static nuclei. One-shot HSE06 is HSE06's energy and levels on r²SCAN+rVV10's orbitals, without self-consistency. It hasn't been checked against measurements. A search with twice the effort, from another seed, found a lower form, by over 0.02 J/m², in 3 of 34 films with an ending or moved ions that keep their phase. The largest gain was 0.09 J/m², or 8% of their mean surface energy. The records give the forms so found, but a film with no such start may have missed as much."], "members": [{"member": "1 × (OH⁻ added on the polarisation's positive face and H⁺ added on its negative one)", "note": "A film that we count as having left this phase is 0.59 J/m² lower in r²SCAN+rVV10. Its faces have over 11 μC/cm² of uncancelled charge. The gap of the film is closed in r²SCAN+rVV10, so electrons may have moved between its faces or into empty states. Its k-mesh is then too coarse, so its energies and the vacuum's step are unsure, and no band edge is given. Any faces with which it leaves its phase are passed over, so its faces needn't be those that it has at other thicknesses. The bare film that its change counts from is only metastable, 0.69 J/m² over one that has left the phase, in r²SCAN+rVV10.", "r²SCAN+rVV10": 428.4, "r²SCAN": 401.7, "PBEsol": 385.7, "LDA": 379.9}, {"member": "2 × (OH⁻ added on the polarisation's positive face and H⁺ added on its negative one)", "note": "Its faces have over 11 μC/cm² of uncancelled charge. The gap of the film is closed in r²SCAN+rVV10, so electrons may have moved between its faces or into empty states. Its k-mesh is then too coarse, so its energies and the vacuum's step are unsure, and no band edge is given. The bare film that its change counts from is only metastable, 0.69 J/m² over one that has left the phase, in r²SCAN+rVV10.", "r²SCAN+rVV10": 182.0, "r²SCAN": 159.8, "PBEsol": 154.1, "LDA": 141.4}, {"member": "3 × (OH⁻ added on the polarisation's positive face and H⁺ added on its negative one)", "note": "The bare film that its change counts from is only metastable, 0.69 J/m² over one that has left the phase, in r²SCAN+rVV10.", "r²SCAN+rVV10": -7.5, "r²SCAN": -26.1, "PBEsol": -19.1, "LDA": -39.6, "one-shot HSE06": -6.5, "HSE06": -7.2}, {"member": "4 × (OH⁻ added on the polarisation's positive face and H⁺ added on its negative one)", "note": "Its faces have over 11 μC/cm² of uncancelled charge. The gap of the film is closed in r²SCAN+rVV10, so electrons may have moved between its faces or into empty states. Its k-mesh is then too coarse, so its energies and the vacuum's step are unsure, and no band edge is given. The bare film that its change counts from is only metastable, 0.69 J/m² over one that has left the phase, in r²SCAN+rVV10.", "r²SCAN+rVV10": -39.8, "r²SCAN": -50.5, "PBEsol": -47.7, "LDA": -82.9}], "agreement": {"margin": 3.0, "all methods": {"on_each_member's_sign": {"agree": 4, "disagree": 0}, "on_each_pair's_order": {"agree": 6, "disagree": 0}}, "r²SCAN against r²SCAN+rVV10": {"on_each_member's_sign": {"agree": 4, "disagree": 0}, "on_each_pair's_order": {"agree": 6, "disagree": 0}, "mean_difference": -19.5, "mean_absolute_difference_as_percent_of_the_mean_size": 11.9, "mean_absolute_difference_in_changes_between_members_as_percent_of_their_mean_size": 3.2}, "PBEsol against r²SCAN+rVV10": {"on_each_member's_sign": {"agree": 4, "disagree": 0}, "on_each_pair's_order": {"agree": 6, "disagree": 0}, "mean_difference": -22.5, "mean_absolute_difference_as_percent_of_the_mean_size": 13.7, "mean_absolute_difference_in_changes_between_members_as_percent_of_their_mean_size": 7.6}, "LDA against r²SCAN+rVV10": {"on_each_member's_sign": {"agree": 4, "disagree": 0}, "on_each_pair's_order": {"agree": 6, "disagree": 0}, "mean_difference": -41.1, "mean_absolute_difference_as_percent_of_the_mean_size": 25.0, "mean_absolute_difference_in_changes_between_members_as_percent_of_their_mean_size": 3.2}}}, {"quantity": "the energy of the change from the bare film, against free H2O at 0 K, in eV for each pair of charges", "methods_and_checks": ["Single points, in VASP unless another code is named, on r²SCAN+rVV10 structures that the learned potential PET-MAD searched, at 0 K with static nuclei. One-shot HSE06 is HSE06's energy and levels on r²SCAN+rVV10's orbitals, without self-consistency. It hasn't been checked against measurements. A search with twice the effort, from another seed, found a lower form, by over 0.02 J/m², in 3 of 34 films with an ending or moved ions that keep their phase. The largest gain was 0.09 J/m², or 8% of their mean surface energy. The records give the forms so found, but a film with no such start may have missed as much."], "members": [{"member": "1 × (OH⁻ added on the polarisation's positive face and H⁺ added on its negative one)", "note": "A film that we count as having left this phase is 0.59 J/m² lower in r²SCAN+rVV10. Its faces have over 11 μC/cm² of uncancelled charge. The gap of the film is closed in r²SCAN+rVV10, so electrons may have moved between its faces or into empty states. Its k-mesh is then too coarse, so its energies and the vacuum's step are unsure, and no band edge is given. Any faces with which it leaves its phase are passed over, so its faces needn't be those that it has at other thicknesses. The bare film that its change counts from is only metastable, 0.69 J/m² over one that has left the phase, in r²SCAN+rVV10.", "r²SCAN+rVV10": -6.37, "r²SCAN": -6.296, "PBEsol": -5.768, "LDA": -6.32}, {"member": "2 × (OH⁻ added on the polarisation's positive face and H⁺ added on its negative one)", "note": "Its faces have over 11 μC/cm² of uncancelled charge. The gap of the film is closed in r²SCAN+rVV10, so electrons may have moved between its faces or into empty states. Its k-mesh is then too coarse, so its energies and the vacuum's step are unsure, and no band edge is given. The bare film that its change counts from is only metastable, 0.69 J/m² over one that has left the phase, in r²SCAN+rVV10.", "r²SCAN+rVV10": -6.142, "r²SCAN": -6.051, "PBEsol": -5.664, "LDA": -6.022}, {"member": "3 × (OH⁻ added on the polarisation's positive face and H⁺ added on its negative one)", "note": "The bare film that its change counts from is only metastable, 0.69 J/m² over one that has left the phase, in r²SCAN+rVV10.", "r²SCAN+rVV10": -5.61, "r²SCAN": -5.521, "PBEsol": -5.161, "LDA": -5.462}, {"member": "4 × (OH⁻ added on the polarisation's positive face and H⁺ added on its negative one)", "note": "Its faces have over 11 μC/cm² of uncancelled charge. The gap of the film is closed in r²SCAN+rVV10, so electrons may have moved between its faces or into empty states. Its k-mesh is then too coarse, so its energies and the vacuum's step are unsure, and no band edge is given. The bare film that its change counts from is only metastable, 0.69 J/m² over one that has left the phase, in r²SCAN+rVV10.", "r²SCAN+rVV10": -4.402, "r²SCAN": -4.287, "PBEsol": -4.043, "LDA": -4.356}], "agreement": {"margin": 0.03, "all methods": {"on_each_member's_sign": {"agree": 4, "disagree": 0}, "on_each_pair's_order": {"agree": 6, "disagree": 0}}, "r²SCAN against r²SCAN+rVV10": {"on_each_member's_sign": {"agree": 4, "disagree": 0}, "on_each_pair's_order": {"agree": 6, "disagree": 0}, "mean_difference": 0.0923, "mean_absolute_difference_as_percent_of_the_mean_size": 1.6, "mean_absolute_difference_in_changes_between_members_as_percent_of_their_mean_size": 1.9}, "PBEsol against r²SCAN+rVV10": {"on_each_member's_sign": {"agree": 4, "disagree": 0}, "on_each_pair's_order": {"agree": 6, "disagree": 0}, "mean_difference": 0.472, "mean_absolute_difference_as_percent_of_the_mean_size": 8.4, "mean_absolute_difference_in_changes_between_members_as_percent_of_their_mean_size": 11.8}, "LDA against r²SCAN+rVV10": {"on_each_member's_sign": {"agree": 4, "disagree": 0}, "on_each_pair's_order": {"agree": 6, "disagree": 0}, "mean_difference": 0.091, "mean_absolute_difference_as_percent_of_the_mean_size": 1.6, "mean_absolute_difference_in_changes_between_members_as_percent_of_their_mean_size": 5.8}}}]}